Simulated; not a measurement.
{"formula": "Nb2O5", "space_group": "C2/m", "property": "point defect", "of": {"defect": "Ta on Nb's site"}, "method": {"name": "r²SCAN supercell at one k-point, searched from several starting structures in PBEsol, relaxed in VASP, given its energies by single points in our DFT code, corrected for its size, and set against HSE06's band edges, with VASP's changes of energy in a larger supercell of 140 atoms", "program": "VASP 6.6.1 for the supercells' structures, with our DFT code for their energies, our DFT code for the band edges and the permittivity, and pydefect 0.10.1 for the correction", "known_error": "This sort of defect wasn't checked systematically, but donors' levels deeper than 0.1 eV were 0.4 eV from measured ones on average, and anion vacancies' 0.6 eV; formation energies were 0.5 eV off for Schottky and Frenkel pairs, nearly all in halides, and a like calculation of neutral oxygen vacancies was 0.8 eV off; those tests had no larger supercell. All those tests but the oxygen vacancies' had VASP's energies for the supercells, and not our DFT code's. The cells weren't relaxed again in our DFT code, which would usually change the energies only slightly."}, "notes": ["Charges from +4 to −2 were calculated, in a supercell of 63 atoms whose images lie 9.5 Å apart. There, at one mean-value k-point, away from Γ, VASP relaxed 47 defect structures with PBEsol, and then, with r²SCAN, the best at each charge that the defect held. A relaxation stops, often at its first step in the second functional, once it is predicted to gain under 4 meV more in the first or 8 meV in the second, and that gain is counted. One that runs out of steps may have up to 50 meV left. The size correction (after Kumagai and Oba) uses a static permittivity of 12 to 27 by axis.", "Where Ta has a partly filled d or f shell, its levels are less sure, since r²SCAN misplaces such a shell.", "The remaining notes are on the crystal's structure and ground state.", "The gap in r²SCAN is typically 20 to 30% too narrow, by our tests."], "caution": "Some of these results are doubtful; see the notes after them.", "values": {"host_band_gap_eV": 3.72, "stable_charges": null, "transition_levels": [{"charges": "+3/+2", "above_valence_band_eV": null, "below_conduction_band_eV": null}, {"charges": "+2/0", "above_valence_band_eV": null, "below_conduction_band_eV": null}], "formation_energy_with_fermi_level_at_valence_band_top_eV": {"+4": -2.32, "+3": -2.66, "+2": null, "0": 0.1}, "formation_energy_with_fermi_level_in_mid_gap_eV": 0.1, "growth_for_these_energies": {"favours_the_defect": "most", "chemical_potentials_from_elements_at_0_K_eV": {"Ta": -3.73, "Nb": -2.98}, "in_equilibrium_with": ["solid TaNbO₅ from our own calculations"]}, "unpaired_electrons": {"+3": 1, "+2": 0, "0": 0}}, "structure": {"cell": {"a": 12.895, "b": 3.824, "c": 3.983, "beta": 90.7}, "sites": [["Nb", "4i", 0.1463, 0, 0.0664], ["O", "2a", 0, 0, 0], ["O", "4i", 0.1487, 0, 0.512], ["O", "4i", 0.3152, 0, 0.996]], "relaxed_in": "r²SCAN", "starting_structure": "a calculated one from the Materials Project"}, "ground_state": {"method": "r²SCAN", "program": "our DFT code", "energy_above_hull_meV_per_atom": 8, "magnetic_order": "none"}, "notes_on_the_results": {"notes": ["Aligned by the mean electrostatic potential, HSE06's valence-band top lies 0.70 eV below r²SCAN's, and its conduction-band bottom 0.34 eV above r²SCAN's, whose gap is 2.69 eV with the supercell's settings. Unless it is said below, a deep level stays put while those edges move, so its depth changes by that edge's shift.", "The formation energies and levels are from single points in our DFT code with r²SCAN, at the same k-point, on the structures that VASP relaxed: the perfect cell's and the defect's at charges of +4, +3, +2, +1 and 0, and also as the trapped hole distorts it. The elements' energies are our DFT code's too, as the chemical potentials are. The structures, the spins, the orbitals that decide which states count, the changes in the larger supercell and the relaxation that follows a capture are VASP's. So are r²SCAN's own gap and band edges above.", "With r²SCAN, VASP also relaxed the states that are stable or nearly so in a larger supercell, of 140 atoms whose images lie 12.9 Å apart, and corrected them likewise. That changed their energies by +0.45 eV at +4, +0.25 eV at +3, +0.31 eV at +2, +0.03 eV at +1, +0.07 eV at +1 with the hole trapped and 0.00 eV at 0. The results include those changes, while the structures, the relaxation that follows a capture and any other state's energy are the first cell's. Counting from the valence-band top, the first cell alone gave (+3/0) at 1.00 eV. Not all of that is settled.", "At a charge of 0, it has 6 O at 1.80 to 2.17 Å, where Nb had 6 O at 1.77 to 2.21 Å. At a charge of +3, with one unpaired electron and 91% of the atoms' spin on two O, it has 7 O at 1.87 to 2.15 Å, where Nb had 5 O at 1.77 to 2.20 Å, and lies 0.4 Å off the site, and 2 O atoms have moved 2.1 to 2.4 Å off their sites.", "At a charge of +4 it or the atoms near it can rearrange, but the best such structure that was found misses being stable by 0.34 eV where it comes nearest: it has 7 O at 1.83 to 2.20 Å, where Nb had 5 O at 1.77 to 2.20 Å, and lies 0.5 Å off the site, and 2 O atoms have moved 2.3 to 2.5 Å off their sites.", "The following capture's numbers are only for information, and aren't settled, since one of its two states is never stable. At a charge of +1 the defect can capture an electron from the conduction-band bottom, which frees 3.20 eV. The energy that the atoms then give to phonons is too sensitive to the small forces that were left on the initial structure, so it isn't given, and nor is what follows from it. Any error in HSE06's gap passes into these energies. This capture is at the level (+1/0), 0.53 eV above the valence-band top and 3.20 eV below the conduction-band bottom. That isn't among the levels above, since the state at a charge of +1 misses being stable by 0.39 eV where it comes nearest. In that state the hole traps itself. 56% of its orbital is on one O, with 28% in all on two more O nearby. The first O's bond to Ta, of 1.90 Å, lengthens by 0.05 Å, and its bond to Nb, of 1.90 Å, lengthens by 0.11 Å. Farther out, four O at 2.71 to 2.83 Å move most, by 0.20 to 0.23 Å.", "The closed shell at a charge of +2 came out unstable beside a stable open one, from whose structure it wasn't started. So a lower form or spin of it may have been missed, and its energy and levels aren't settled.", "These numbers aren't settled, and are only for information. The charges that came out stable are +3 and 0. With the Fermi level at the valence-band top, the formation energy came out at −1.09 eV at a charge of +2. Counted from the valence-band top, the runs put the level (+3/0) at 0.92 eV.", "With the Fermi level at the valence-band top, the formation energy is −0.43 eV at a charge of +1. By these runs that charge is never stable.", "O₂ is taken as no richer than at 1000 K and 1 bar, and all else is at 0 K. With the Fermi level less than 0.89 eV above the valence-band top its energy is below zero, so it would form until it had pushed the Fermi level back.", "Its structure at a charge of +2 isn't described here, and may differ by bonds that are broken or made. An electron that might trap itself beside it wasn't sought. Only the nearest neighbours are listed, so longer bonds may be left out. In such a compound of Nb, HSE06's gap may be too wide as well as too narrow, and the levels' depths err with it. The edges' error also passes into the formation energies of charged states, and of those with a shallow or localised carrier.", "The remaining notes are on the crystal's structure and ground state.", "The crystal lies 8 meV per atom above another structure of this formula, a measured one (COD 1528678) in space group C2/c."]}, "run_times": {"this_property": ["Our DFT code, r²SCAN single point, 8 runs: from 2 s (7 atoms, 100 k-points) to 86 s (63 atoms, 1 k-point, charged cell) on 4 vCPUs, summing to 6.2 min.", "Our DFT code, HSE06 single point with band energies (7 atoms, 100 k-points, bands at 3 k-points): 19 s on 16 vCPUs (AMD EPYC).", "Our DFT code, r²SCAN single point with band energies, 2 runs (7 atoms, 192 k-points): 5 s (bands at 4 k-points) and 14 s (bands at 19 k-points) on 4 vCPUs (Intel Xeon).", "Our DFT code, r²SCAN DFPT Γ-point phonons, permittivity and Born charges with their ground state (7 atoms, 100 k-points, further k-points of its own for the field's response): 43 s on 4 vCPUs (Intel Xeon 6975P-C).", "pydefect, finite-size charge corrections, 63 runs: 2 to 6 s each on 4 vCPUs (AMD EPYC), summing to 2.3 min.", "Its runs, timed or not, include those on the perfect crystal, and any on an element, but not those behind its hull of competing phases."]}}